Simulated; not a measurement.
{"formula": "CdV2O6", "space_group": "C2/m", "property": "point defect", "of": {"defect": "interstitial Cd"}, "method": {"name": "r²SCAN supercell at one k-point, searched from several starting structures in PBEsol, relaxed in VASP, given its energies by single points in our DFT code, corrected for its size, and set against HSE06's band edges", "program": "VASP 6.6.1 for the supercells' structures, with our DFT code for their energies, our DFT code for the band edges and the permittivity, and pydefect 0.10.1 for the correction", "known_error": "This sort of defect wasn't checked systematically, but donors' levels deeper than 0.1 eV were 0.4 eV from measured ones on average, and anion vacancies' 0.6 eV; formation energies were 0.5 eV off for Schottky and Frenkel pairs, nearly all in halides, and a like calculation of neutral oxygen vacancies was 0.8 eV off. All those tests but the oxygen vacancies' had VASP's energies for the supercells, and not our DFT code's. The cells weren't relaxed again in our DFT code, which would usually change the energies only slightly. A capture's relaxation and emission peak are more sensitive to that."}, "notes": ["Charges from +2 to −2 were calculated, in a supercell of 72 atoms whose images lie 9.9 Å apart. There, at one mean-value k-point, away from Γ, VASP relaxed twelve defect structures with PBEsol, and then, with r²SCAN, the best at each charge that the defect held. A relaxation stops, often at its first step in the second functional, once it is predicted to gain under 4 meV more in the first or 8 meV in the second, and that gain is counted. One that runs out of steps may have up to 50 meV left. The size correction (after Kumagai and Oba) uses a static permittivity of 9 to 27 by axis.", "Each charge's spin was chosen at a k-point that splits degenerate levels, and in PBEsol unless another came close there, so a higher one may be the true one. Only its likeliest places were calculated, so a lower one may have been missed. Only the nearest neighbours are listed, so longer bonds may be left out. In such a compound of V, HSE06's gap may be too wide as well as too narrow, and the levels' depths err with it. The edges' error also passes into the formation energies of charged states, and of those with a shallow or localised carrier.", "The remaining notes are on the crystal's structure and ground state.", "In our tests on thirteen oxides of pentavalent V, the gap in r²SCAN was from 13% narrower than the measured one to 30% wider, and more often wider."], "caution": "Some of these results are doubtful; see the notes after them.", "structure": {"cell": {"a": 9.403, "b": 3.538, "c": 6.979, "beta": 112.48}, "sites": [["Cd", "2a", 0, 0, 0], ["V", "4i", 0.1863, 0, 0.6398], ["O", "4i", 0.0298, 0, 0.6976], ["O", "4i", 0.3051, 0, 0.4361], ["O", "4i", 0.3338, 0, 0.8706]], "relaxed_in": "r²SCAN", "starting_structure": "a measured one from the Crystallography Open Database"}, "values": {"host_band_gap_eV": 3.69, "stable_charges": [2, 1, 0], "further_charges_may_be_stable": true, "transition_levels": [{"charges": "+2/+1", "above_valence_band_eV": 2.54, "below_conduction_band_eV": 1.15}, {"charges": "+1/0", "above_valence_band_eV": 2.82, "below_conduction_band_eV": 0.86}], "formation_energy_with_fermi_level_at_valence_band_top_eV": {"+2": -2.13, "+1": 0.41, "0": 3.23}, "formation_energy_with_fermi_level_in_mid_gap_eV": 1.56, "growth_for_these_energies": {"favours_the_defect": "most", "chemical_potentials_from_elements_at_0_K_eV": {"Cd": -1.49}, "in_equilibrium_with": ["solid Cd₂V₂O₇ from the Materials Project", "solid V₆O₁₃ from the Materials Project"]}, "opposite_growth": {"chemical_potentials_from_elements_at_0_K_eV": {"Cd": -2.27}, "in_equilibrium_with": ["O₂ gas at 1000 K and 1 bar", "solid V₂O₅ from our own calculations"], "adds_to_formation_energy_eV": 0.78}, "unpaired_electrons": {"+2": 0, "+1": 1, "0": 2}, "capture_of_a_carrier": {"charge_before": 1, "captures": "hole", "zero_phonon_line_eV": 2.54, "relaxation_energy_eV": 0.51, "mean_phonon_energy_meV": 75, "huang_rhys_factor": null, "classical_barrier_to_nonradiative_capture_eV": null, "emission_peak_if_radiative_eV": 2.03, "emission_width_at_300_K_eV": 0.49}}, "ground_state": {"method": "r²SCAN", "program": "our DFT code", "energy_above_hull_meV_per_atom": 0, "magnetic_order": "none"}, "notes_on_the_results": {"notes": ["Aligned by the mean electrostatic potential, HSE06's valence-band top lies 0.65 eV below r²SCAN's, and its conduction-band bottom 0.52 eV above r²SCAN's, whose gap is 2.52 eV with the supercell's settings. Unless it is said below, a deep level stays put while those edges move, so its depth changes by that edge's shift.", "The formation energies and levels are from single points in our DFT code with r²SCAN, at the same k-point, on the structures that VASP relaxed: the perfect cell's and the defect's at charges of +2, +1, 0 and −1. The elements' energies are our DFT code's too, as the chemical potentials are. The structures, the spins, the orbitals that decide which states count and the relaxation that follows a capture are VASP's. So are r²SCAN's own gap and band edges above.", "At a charge of +2, it has 6 O at 2.10 to 2.48 Å. At a charge of +1, with one unpaired electron and 55% of the atoms' spin on one V, it has 5 O at 2.07 to 2.53 Å. At a charge of 0, with two unpaired electrons and 56% of the atoms' spin on two V, it has 5 O at 2.08 to 2.51 Å.", "From its element at 0 K, whatever else that would form, it costs 1.49 eV less.", "At a charge of +1 the defect can capture a hole from the valence-band top, which frees 2.54 eV. The atoms then move, by 2.3 amu^½ Å in mass-weighted distance, and give 0.51 eV to phonons, so the emission peaks at 2.03 eV. Of that relaxation, 0.17 eV is the correction for the cell's size, mostly for the ions' polarisation beyond it. The motion and its forces are only those within the cell. By the forces that set off that motion, the phonons' mean energy is 75 meV. That makes the band 0.46 eV wide at half its height in the cold, and 0.49 eV at 300 K. The classical barrier to capture and the Huang–Rhys factor are too sensitive to the small forces that were left on the initial structure to be given. Any error in HSE06's gap passes into these energies. Stiff modes rule the phonons' mean energy, so a Huang–Rhys factor made from it would be a lower bound. In our tests in GaN, this method's emission peaks were 0.15 to 0.9 eV too low.", "These further numbers aren't settled. A state at a charge of −1 isn't counted, since a carrier is too loosely held for this method to be trusted on its energy. If it is counted, then by r²SCAN's own states, at +2, +1, 0 and −1, (0/−1) lies 0.03 eV below the conduction-band bottom. A carrier in a wide orbital is counted from its band edge there, and moves with it from r²SCAN to HSE06. The energy of so spread an electron depends on the cell. At its one k-point, the perfect crystal's lowest empty level lies 0.00 eV above the conduction-band bottom.", "O₂ is taken as no richer than at 1000 K and 1 bar, and all else is at 0 K. With the Fermi level less than 1.07 eV above the valence-band top its energy is below zero, so it would form until it had pushed the Fermi level back.", "Another form of this crystal is 1 meV per atom lower, so this one may be unstable to a distortion that this supercell can't hold."]}, "run_times": {"this_property": ["Our DFT code, r²SCAN single point (9 atoms, 100 k-points): 6 s on 4 vCPUs (Intel Xeon 6975P-C).", "Our DFT code, HSE06 single point with band energies (9 atoms, 100 k-points, bands at 6 k-points): 36 s on 16 vCPUs (AMD EPYC).", "Our DFT code, r²SCAN single point with band energies (9 atoms, 225 k-points, bands at 4 k-points): 15 s on 4 vCPUs (Intel Xeon Platinum 8259CL).", "Our DFT code, r²SCAN DFPT Γ-point phonons, permittivity and Born charges with their ground state (9 atoms, 144 k-points, further k-points of its own for the field's response): 14 s on 16 vCPUs (AMD EPYC).", "pydefect, finite-size charge corrections, 14 runs: 2 to 3 s each on 4 vCPUs, summing to 29 s.", "Our DFT code, r²SCAN single point, 5 runs (1 k-point): from 23 s (73 atoms, charged cell) to 50 s (73 atoms, spin-polarised) on 4 vCPUs (Intel Xeon), summing to 3.2 min.", "Its runs, timed or not, include those on the perfect crystal, and any on an element, but not those behind its hull of competing phases."]}}